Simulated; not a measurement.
{"formula": "Mn5Rh6Sb", "space_group": "Immm", "property": "Mössbauer parameters", "of": {"nucleus": "121Sb"}, "method": {"name": "r²SCAN", "program": "dft", "known_error": "In our tests its isomer shifts missed 16 measured ones by 0.5 mm/s on average, and its quadrupole couplings missed 83 measured ones of various elements, three of them Sb's, by 10% in the median."}, "notes": ["The parameters are for atoms at rest. Velocities are for the γ ray of 37.13 keV. The coupling is eQVzz, for the ground level's tabulated quadrupole moment Q of −543 mb (Stone, IAEA, INDC(NDS)-0833, 2021).", "The hyperfine field rests on the calculated magnetic order, leaves out its orbital and dipolar parts, and isn't given as a value. At Sb in Pd₂MnSb it was 15% too large (Phys. Rev. C 13, OSTI 7362589).", "The isomer shift is against InSb, from the density at the nucleus by a straight line that is fitted to the measured shifts of 16 sites. In our tests that line put InSb itself at +0.47 mm/s, and not at zero. How well it ranks similar crystals hasn't been tested.", "Spin–orbit coupling is left out, which can move the gradients at and beside Sb. In our tests it moved some heavy elements' by next to nothing, and Bi's in Bi₂Se₃ by over half.", "The gradients are those of the magnetic state, whose order, uneven filling of the orbitals or slight distortion can give a site a gradient or an asymmetry that the structure's symmetry forbids.", "The remaining notes are on the crystal's structure and ground state.", "r²SCAN can give a metal moments that are too large, or that the real one lacks, and can choose the wrong order.", "r²SCAN's large moments on Mn made several metals' volumes over 5% too large in our tests."], "values": {"sites": {"Sb": {"isomer_shift_mm_per_s": 3.22, "quadrupole_coupling_mm_per_s": -0.41, "Vzz_1e21_V_per_m2": 0.94, "asymmetry": 0.16, "Vzz_axis": "along b", "contact_hyperfine_field_T": null}}}, "structure": {"cell": {"a": 4.337, "b": 6.128, "c": 13.035}, "sites": [["Mn", "2a", 0, 0, 0], ["Mn", "4i", 0, 0, 0.329], ["Mn", "4j", 0.5, 0, 0.1671], ["Rh", "4h", 0, 0.2518, 0.5], ["Rh", "8l", 0, 0.2492, 0.1668], ["Sb", "2d", 0.5, 0, 0.5]], "relaxed_in": "r²SCAN", "starting_structure": "a calculated one from the Alexandria database"}, "ground_state": {"method": "r²SCAN", "program": "dft", "energy_above_hull_meV_per_atom": 0, "magnetic_order": "ferromagnetic"}, "notes_on_the_results": {"notes": ["At Sb the calculation gives a contact hyperfine field of +31.7 T, counted as positive along the crystal's net spin moment.", "By Löwdin's projections, Sb's valence shell holds 1.49 s and 3.43 p electrons, of which the p orbital along the axis of Vzz holds 1.13 electrons, and the two across it 1.15 each on average. These counts move charge from anions to cations, so they compare only between sites with like neighbours, and to about 0.03 electron. In our tests an imbalance of under 0.2 electron followed the gradient poorly. In a few test crystals an s electron was worth about −19 mm/s of shift, and a p electron +1."]}, "run_times": {"this_property": ["r²SCAN single point with electric field gradients, 2 runs (12 atoms, spin-polarised): 50 s (1,125 k-points) and 68 s (540 k-points) on 16 vCPUs.", "r²SCAN single point (12 atoms, 540 k-points, spin-polarised): 48 s on 16 vCPUs (AMD EPYC).", "Together these used 44 vCPU-minutes."]}}